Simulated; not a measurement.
{"conductor": "RuAl (CsCl type)", "boundary": "Σ3 (111)[1-10] symmetric tilt boundary", "disorientation_deg": 60.0, "guest": "Si in place of Ru", "series": ["The resistance that guests add to the Σ3 (111)[1-10] symmetric tilt boundary of RuAl (CsCl type)", "The resistance that Si adds to conductors' grain boundaries"], "method": "Landauer transmission at zero bias between two semi-infinite perfect crystals, from plane-wave PAW DFT in our DFT code, in r²SCAN, PBEsol and LAK (the meta-GGA of Lebeda, Aschebrock and Kümmel), all on one structure. The junction's potential comes from a slab of 55 atoms, with about 15 Å or more of each crystal, k-points that span 38 Å or more, a Gaussian smearing of 0.1 eV and no search for lower electronic states. Each crystal's potential comes from a bulk run of its own. The plane waves fade out smoothly around 450 eV in r²SCAN, 360 eV in PBEsol and 570 eV in LAK. The conductance per area, G, is averaged over the electrons' energies at 300 K, with the atoms at rest, and is summed over 1,346 inequivalent k-points in r²SCAN, which the program refined. With G₁ and G₂ the perfect crystals' ballistic conductances, the specific resistance is 1/G − (1/G₁ + 1/G₂)/2, a formula that takes the arriving electrons' directions to be randomised. 1 fΩ m² is 10⁻¹⁵ Ω m². Those sizes and methods are of the cell with 6.49 guests per nm². The clean boundary has the same cutoffs, in its own repeat.", "structure_found_by": "The clean boundary is flat, ordered and at 0 K. 1,140 trials on interatomic potentials, ranked by the learned potential PET-MAD, proposed its forms, at the crystal's own composition. r²SCAN relaxed the best in a periodic bicrystal, whose boundaries are about 12 Å apart, and this is the lowest that ended soundly, or the simplest that ties with it. It was then set between two perfect crystals at r²SCAN's lattice, which were held at the offset of that bicrystal's grains, and r²SCAN relaxed the 19 Å between them again, in a slab with about 7 Å or more of each. At 1.62 guests per nm², a learned potential proposed the guest's sites, r²SCAN relaxed 2 of them, and the lowest sound one was taken. Each denser cell starts from that site in a smaller repeat, with no new search, so it needn't be the lowest form at its coverage, and whether it would form wasn't calculated. Every cell was relaxed as a bicrystal with guests at one of its two boundaries, whose grains could part and slide, and then between perfect crystals as the clean one was. The guests are an ordered array, and not a random one. The dilute guest had no moment over 0.1 μB, so no cell has spin.", "tests": "On 15 ordered grain boundaries in 11 conductors, 25 Å of each crystal in the slab changed the resistance by at most 0.5%. Relaxing a region about 10 Å thicker around each of those boundaries changed its resistance by at most 2%. As a second code, SIESTA with TBtrans repeated 200 of our smaller ordered boundaries in PBEsol, on the same structures and by the same formula. Of those, 95 had a guest, and 183 were drawn at random. It gave no result on 2 more. Our DFT code's whole resistance differed from SIESTA's by a median 1.3%, and by at most 20%. In seven null tests, in which the guest was the host's own atom in a shaken supercell, the resistance came within 1.5% of the clean boundary's, and our margin for a real change is twice that. Without the refined run, what the guests add in the main method moved by a median 0.2% of the clean boundary's resistance, and by at most 3%, in 51 cells of 19 cases. A null test at copper's coherent twin was then 3.6% off, so without that run the margin is 7% at a boundary that reflects under a tenth.", "lab_check": "We found no usable measurement of what a known amount of an impurity adds to a boundary's resistance. On elemental metals' clean boundaries this method missed its lab check, as in earlier studies, since real polycrystals resisted up to several times as much.", "the_dilute_site": {"about": "In r²SCAN, PBEsol and RPBE, on r²SCAN's structures, scaled to each method's lattice, at a fixed length and at 0 K. A negative energy favours the boundary over the guest's lowest such site in the bulk. That form was also relaxed in a larger cell, of 432 sites, and these energies count from there. In 20 tests, twice the area moved such an energy by about 0.04 eV on average (3 to 6% of the mean size), and by 0.2 eV at most. The lab check above isn't of these energies.", "sort": "in place of Ru", "distance_from_the_boundary's_plane_A": 1.28, "segregation_energy_eV": {"r²SCAN": -1.27, "PBEsol": -1.3, "RPBE": -1.21}}, "by_coverage": [{"guests_per_nm2": 1.62, "guests'_spacing_along_their_rows_and_between_those_A": [8.4, 7.3], "doubts": ["Some of these results are doubtful; see the notes after them."], "results": {"r²SCAN": {"specific_resistance_fOhm_m2": 1.93, "conductance_per_fOhm_m2": 0.3774, "perfect_crystal's_ballistic_conductance_per_fOhm_m2": 1.39, "percent_of_channels_reflected": 72.8, "program's_estimate_of_the_k_sum's_error_in_the_conductance_percent": 0.9}, "PBEsol": {"specific_resistance_fOhm_m2": 1.86, "conductance_per_fOhm_m2": 0.3876, "perfect_crystal's_ballistic_conductance_per_fOhm_m2": 1.39, "percent_of_channels_reflected": 72.1, "program's_estimate_of_the_k_sum's_error_in_the_conductance_percent": 0.7}, "LAK": {"specific_resistance_fOhm_m2": 2.02, "conductance_per_fOhm_m2": 0.3645, "perfect_crystal's_ballistic_conductance_per_fOhm_m2": 1.39, "percent_of_channels_reflected": 73.7, "program's_estimate_of_the_k_sum's_error_in_the_conductance_percent": 0.9}}, "clean_boundary's_specific_resistance_fOhm_m2": {"r²SCAN": 1.5, "PBEsol": 1.5, "LAK": 1.53}, "added_resistance_fOhm_m2": {"r²SCAN": 0.43, "PBEsol": 0.36, "LAK": 0.49}, "added_as_percent_of_the_clean": {"r²SCAN": 28, "PBEsol": 24, "LAK": 32}, "agreement": "All 3 methods with a value have it raise the resistance, by 24% to 32%.", "in_r²SCAN": {"guest's_neighbours_within_1.25_times_its_shortest_bonds_A": {"Ru": [2.33, 2.65, 2.65, 2.65], "Al": [2.54, 2.64, 2.64, 2.64, 2.72, 2.72, 2.72]}, "widening_over_the_clean_boundary_A": 0.0, "grains'_slide_from_the_start_A": 0.0, "largest_change_in_a_distance_under_3.5_A_from_the_start_A": 0.02, "guest's_Bader_charge_e": -0.48}, "notes_on_the_results": {"doubts": ["In r²SCAN and PBEsol and LAK this cell or the clean one lacks the second, refined self-consistent run, so their difference is less sure."]}}, {"guests_per_nm2": 3.24, "guests'_spacing_along_their_rows_and_between_those_A": [4.2, 7.3], "doubts": ["Some of these results are doubtful; see the notes after them."], "results": {"r²SCAN": {"specific_resistance_fOhm_m2": 2.06, "conductance_per_fOhm_m2": 0.3592, "perfect_crystal's_ballistic_conductance_per_fOhm_m2": 1.39, "percent_of_channels_reflected": 74.1, "program's_estimate_of_the_k_sum's_error_in_the_conductance_percent": 0.8}, "PBEsol": {"specific_resistance_fOhm_m2": 1.99, "conductance_per_fOhm_m2": 0.3688, "perfect_crystal's_ballistic_conductance_per_fOhm_m2": 1.39, "percent_of_channels_reflected": 73.4, "program's_estimate_of_the_k_sum's_error_in_the_conductance_percent": 0.8}, "LAK": {"specific_resistance_fOhm_m2": 2.17, "conductance_per_fOhm_m2": 0.3454, "perfect_crystal's_ballistic_conductance_per_fOhm_m2": 1.39, "percent_of_channels_reflected": 75.1, "program's_estimate_of_the_k_sum's_error_in_the_conductance_percent": 0.8}}, "clean_boundary's_specific_resistance_fOhm_m2": {"r²SCAN": 1.5, "PBEsol": 1.5, "LAK": 1.53}, "added_resistance_fOhm_m2": {"r²SCAN": 0.56, "PBEsol": 0.49, "LAK": 0.65}, "added_as_percent_of_the_clean": {"r²SCAN": 37, "PBEsol": 33, "LAK": 42}, "agreement": "All 3 methods with a value have it raise the resistance, by 33% to 42%.", "in_r²SCAN": {"guest's_neighbours_within_1.25_times_its_shortest_bonds_A": {"Ru": [2.32, 2.69, 2.69, 2.75], "Al": [2.56, 2.62, 2.62, 2.64, 2.72, 2.75, 2.75]}, "widening_over_the_clean_boundary_A": 0.02, "grains'_slide_from_the_start_A": 0.05, "largest_change_in_a_distance_under_3.5_A_from_the_start_A": 0.1, "guest's_Bader_charge_e": -0.57}, "notes_on_the_results": {"doubts": ["In r²SCAN and PBEsol and LAK this cell or the clean one lacks the second, refined self-consistent run, so their difference is less sure."]}}, {"guests_per_nm2": 6.49, "guests'_spacing_along_their_rows_and_between_those_A": [4.2, 3.7], "doubts": ["Some of these results are doubtful; see the notes after them."], "results": {"r²SCAN": {"specific_resistance_fOhm_m2": 1.72, "conductance_per_fOhm_m2": 0.409, "perfect_crystal's_ballistic_conductance_per_fOhm_m2": 1.39, "percent_of_channels_reflected": 70.5, "program's_estimate_of_the_k_sum's_error_in_the_conductance_percent": 0.6}, "PBEsol": {"specific_resistance_fOhm_m2": 1.59, "conductance_per_fOhm_m2": 0.432, "perfect_crystal's_ballistic_conductance_per_fOhm_m2": 1.39, "percent_of_channels_reflected": 68.8, "program's_estimate_of_the_k_sum's_error_in_the_conductance_percent": 0.7}, "LAK": {"specific_resistance_fOhm_m2": 1.87, "conductance_per_fOhm_m2": 0.386, "perfect_crystal's_ballistic_conductance_per_fOhm_m2": 1.38, "percent_of_channels_reflected": 72.1, "program's_estimate_of_the_k_sum's_error_in_the_conductance_percent": 0.8}}, "clean_boundary's_specific_resistance_fOhm_m2": {"r²SCAN": 1.5, "PBEsol": 1.5, "LAK": 1.53}, "added_resistance_fOhm_m2": {"r²SCAN": 0.22, "PBEsol": 0.09, "LAK": 0.34}, "added_as_percent_of_the_clean": {"r²SCAN": 15, "PBEsol": 6, "LAK": 22}, "agreement": "All 3 methods with a value have it raise the resistance, by 6% to 22%.", "in_r²SCAN": {"guest's_neighbours_within_1.25_times_its_shortest_bonds_A": {"Ru": [2.3, 2.78, 2.78, 2.79], "Al": [2.62, 2.62, 2.62, 2.66, 2.79, 2.79, 2.79]}, "widening_over_the_clean_boundary_A": 0.11, "grains'_slide_from_the_start_A": 0.01, "largest_change_in_a_distance_under_3.5_A_from_the_start_A": 0.12, "guest's_Bader_charge_e": -0.58}, "notes_on_the_results": {"doubts": ["The methods differ by more than twofold on what the guest adds, so its size is unsettled.", "In r²SCAN and PBEsol and LAK this cell or the clean one lacks the second, refined self-consistent run, so their difference is less sure."]}}], "the_boundary": {"about": "In r²SCAN, for the clean boundary in the periodic bicrystal. A bond joins unlike atoms within 3.23 Å. An atom is disturbed if its neighbours lie, as a root mean square, over a tenth of the shortest bond from their places in either grain.", "lattice_constants_A": [2.983, 2.983, 2.983], "energy_J_m2": 1.557, "excess_volume_A3_per_A2": 0.43, "repeat's_area_A2": 15.4, "the_boundary's_plane_is": "a mirror", "disturbed_atoms_per_nm2": 32.4, "net_bonds_missing_per_nm2": 13.0, "shortest_distances_A": {"bicrystal": {"Al–Al": 2.92, "Al–Ru": 2.49, "Ru–Ru": 2.32}, "bulk": {"Al–Al": 2.98, "Al–Ru": 2.58, "Ru–Ru": 2.98}}}, "structure_at_6.49_guests_per_nm2": {"guest's_place_among_the_atoms_between_counted_from_0": 9, "repeat_in_the_plane_A": [[4.2186, 0.0, 0.0], [2.1093, 3.6535, 0.0]], "lower_crystal": {"fills_the_heights_below_A": 3.209, "vectors_A": [[-2.1093, 3.6535, 0.0], [-4.2186, 0.0, 0.0], [-2.1093, 1.2178, 1.7223]], "atoms_A": [["Ru", 2.107, 0.003, 6.223], ["Al", 2.107, 0.003, 8.806]]}, "atoms_between_A": [["Al", 2.108, 0.002, 3.641], ["Ru", 2.108, 2.437, 4.499], ["Al", 4.218, 1.219, 5.371], ["Ru", 2.109, 0.0, 6.23], ["Al", 2.109, 2.435, 7.09], ["Ru", 4.219, 1.217, 8.02], ["Al", 2.109, -0.001, 8.707], ["Ru", 2.11, 2.434, 10.019], ["Al", 4.219, 1.216, 10.401], ["Si", 2.11, -0.002, 11.369], ["Al", 2.111, 2.433, 12.731], ["Ru", 2.111, -0.004, 13.67], ["Al", 4.22, 1.215, 14.503], ["Ru", 2.11, 2.432, 15.308], ["Al", 2.11, -0.003, 16.295], ["Ru", 4.219, 1.216, 17.093], ["Al", 2.109, 2.434, 17.931], ["Ru", 2.109, -0.001, 18.839], ["Al", 4.218, 1.219, 19.667], ["Ru", 2.107, 2.438, 20.538], ["Al", 2.107, 0.004, 21.414]], "upper_crystal": {"fills_the_heights_above_A": 21.832, "vectors_A": [[2.1093, -3.6535, 0.0], [4.2186, 0.0, 0.0], [2.1093, -1.2178, 1.7223]], "atoms_A": [["Ru", 2.106, 0.005, 18.818], ["Al", 2.106, 0.005, 21.402]]}}, "run_times": ["r²SCAN relaxation between two leads, in our DFT code, 2 runs (37 atoms): 12 to 42 s each on 16 vCPUs (AMD EPYC).", "r²SCAN relaxation of a bicrystal and its third vector, in our DFT code, 2 runs (112 atoms): 30 to 47 s each on 32 vCPUs (AMD EPYC, Intel Xeon).", "r²SCAN relaxation between two leads, in our DFT code, 2 runs (74 to 148 atoms): 107 to 112 s each on 32 vCPUs (AMD EPYC, AMD EPYC 9755).", "r²SCAN transmission in our DFT code, 2 runs (110 to 220 atoms): 1,246 to 2,669 s each on 32 vCPUs (AMD EPYC, Intel Xeon).", "PBEsol transmission in our DFT code, 2 runs (110 to 220 atoms): 1,205 to 7,176 s each on 32 vCPUs (Intel Xeon).", "LAK transmission in our DFT code, 2 runs (110 to 220 atoms): 1,089 to 9,250 s each on 32 vCPUs (AMD EPYC, Intel Xeon).", "r²SCAN transmission in our DFT code, 2 runs (55 atoms): 186 to 680 s each on 16 vCPUs (AMD EPYC, Intel Xeon).", "PBEsol transmission in our DFT code, 2 runs (55 atoms): 139 to 564 s each on 16 vCPUs (AMD EPYC, Intel Xeon 6975P-C).", "LAK transmission in our DFT code, 2 runs (55 atoms): 338 to 2,066 s each on 16 vCPUs (AMD EPYC 9755, Intel Xeon).", "r²SCAN relaxation of a bicrystal and its third vector, in our DFT code, 4 runs (28 to 56 atoms): 13 to 55 s each on 16 vCPUs (AMD EPYC, Intel Xeon, Intel Xeon Platinum 8488C)."]}